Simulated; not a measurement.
{"formula": "BiScO4", "space_group": "Cmmm", "property": "Bader charges", "method": {"name": "r²SCAN, with Bader's analysis of the density", "program": "our DFT code", "known_error": "In our tests on over 100 crystals, our DFT code's and VASP's mean charges of an element differed by 0.01 e in the median, and by about 0.3 e at most, in perchlorates, where our DFT code's match a calculation with all the electrons."}, "notes": ["Sites are numbered by element in the order of the structure's list, and are given only where an element's atoms differ by 0.05 e or more.", "A Bader charge is not an oxidation state: in a salt it's usually smaller, and in an alloy it also counts how the atoms share the space.", "Our own script averages the atoms' charges, and gives any maximum of the density on a bond between two like atoms of a non-metal or metalloid to those atoms.", "The values leave out spin–orbit coupling.", "The remaining notes are on the crystal's structure and ground state.", "The ground state's two gaps alone don't show whether spin–orbit coupling has inverted the bands."], "values": {"mean_charges_e": {"Bi": 2.65, "Sc": 2.16, "O": -1.2}, "charges_of_unlike_sites_e": {"O1": -1.23, "O2": -1.18}, "mean_basin_volumes_Å3": {"Bi": 12.6, "Sc": 8.5, "O": 14.0}}, "structure": {"cell": {"a": 6.735, "b": 6.992, "c": 3.282}, "sites": [["Bi", "2a", 0, 0, 0], ["Sc", "2c", 0.5, 0, 0.5], ["O", "4g", 0.3059, 0, 0], ["O", "4j", 0, 0.1952, 0.5]], "relaxed_in": "r²SCAN", "starting_structure": "a calculated one from the Alexandria database"}, "ground_state": {"method": "r²SCAN", "program": "our DFT code", "energy_above_hull_meV_per_atom": 22, "magnetic_order": "none"}, "notes_on_the_results": {"notes": ["The remaining notes are on the crystal's structure and ground state.", "At its size, the gap in r²SCAN is typically 20 to 40% too narrow, by our tests, and can be under half the real one."]}, "run_times": {"this_property": ["Our DFT code, r²SCAN single point with Bader charges (6 atoms, 512 k-points): 9 s on 4 vCPUs (AMD EPYC)."]}}